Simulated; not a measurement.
{"formula": "Au9ZnIn2", "space_group": "P-1", "property": "electric field gradients and quadrupole couplings", "method": {"name": "r²SCAN", "program": "dft", "known_error": "These runs use's own PAW data, which differ from the ground state's."}, "notes": ["The gradients are for atoms at rest. Vzz is the tensor's principal value of largest size. A coupling is the size of eQVzz/h, for the isotope's tabulated quadrupole moment Q (Stone, IAEA, INDC(NDS)-0833, 2021). A site's number counts its element's sites in the structure's order.", "Spin–orbit coupling is left out, which can move the gradients at and beside Au and In. In our tests it moved some heavy elements' by next to nothing, and Bi's in Bi₂Se₃ by over half."], "caution": "Some of these results are doubtful; see the notes after them.", "structure": {"cell": {"a": 5.269, "b": 6.465, "c": 7.503, "alpha": 72.75, "beta": 73.82, "gamma": 73.08}, "sites": [["Au", "1a", 0, 0, 0], ["Au", "2i", 0.1464, 0.5378, 0.1116], ["Au", "2i", 0.1566, 0.0962, 0.3027], ["Au", "2i", 0.1851, 0.6401, 0.4436], ["Au", "2i", 0.3338, 0.1989, 0.671], ["Zn", "1d", 0.5, 0, 0], ["In", "2i", 0.3933, 0.698, 0.7336]], "relaxed_in": "r²SCAN", "starting_structure": "a calculated one from the Alexandria database"}, "values": {"sites": {"Au1": {"Vzz_1e21_V_per_m2": -12.0, "asymmetry": 0.33, "Vzz_axis": "at 60° to its shortest bond (to Zn)", "isotope": "197Au", "quadrupole_coupling_size_MHz": 159, "highest_NQR_line_MHz": 80.7}, "Au2": {"Vzz_1e21_V_per_m2": 11.2, "asymmetry": 0.55, "Vzz_axis": "at 77° to its shortest bond (to Au)", "isotope": "197Au", "quadrupole_coupling_size_MHz": 149, "highest_NQR_line_MHz": 77.9}, "Au3": {"Vzz_1e21_V_per_m2": -11.5, "asymmetry": 1.0, "isotope": "197Au", "quadrupole_coupling_size_MHz": 153, "highest_NQR_line_MHz": 88.1}, "Au4": {"Vzz_1e21_V_per_m2": -9.38, "asymmetry": 0.37, "Vzz_axis": "at 31° to its shortest bond (to Au)", "isotope": "197Au", "quadrupole_coupling_size_MHz": 124, "highest_NQR_line_MHz": 63.5}, "Au5": {"Vzz_1e21_V_per_m2": 21.8, "asymmetry": 0.24, "Vzz_axis": "at 61° to its shortest bond (to Zn)", "isotope": "197Au", "quadrupole_coupling_size_MHz": 288, "highest_NQR_line_MHz": 146}, "Zn": {"Vzz_1e21_V_per_m2": 9.97, "asymmetry": 0.17, "isotope": "67Zn", "quadrupole_coupling_size_MHz": 29.4, "highest_NQR_line_MHz": 8.77}, "In": {"Vzz_1e21_V_per_m2": 10.7, "asymmetry": 0.23, "isotope": "115In", "quadrupole_coupling_size_MHz": 199, "highest_NQR_line_MHz": 33.1}}}, "ground_state": {"method": "r²SCAN", "program": "dft", "energy_above_hull_meV_per_atom": 40, "magnetic_order": "none"}, "notes_on_the_results": {"notes": ["At Au1, a coarser mesh of k-points changes the gradient by 5%.", "By Löwdin's projections in the DFT code, Au1's d orbitals hold 9.74 electrons, and dxy + dx²−y² − (dxz + dyz)/2 − dz² is +0.01, with z along the axis of Vzz; Au3's d orbitals hold 9.73 electrons, and dxy + dx²−y² − (dxz + dyz)/2 − dz² is +0.02, with z along the axis of Vzz; Au5's d orbitals hold 9.75 electrons, and dxy + dx²−y² − (dxz + dyz)/2 − dz² is −0.04, with z along the axis of Vzz. These counts move charge from anions to cations, so they compare only between sites with like neighbours, and to about 0.03 electron. A positive imbalance makes Vzz more positive, but uneven p orbitals, which aren't counted, often outweigh it.", "The gradient at Au1, Au2, Au3, Au4 and Au5 is less sure than the known error says. Those of linear gold(I) were 11 to 38% too small, and those of square-planar gold(III) up to 1.9 mm/s off, most of all where the measured one is near zero.", "At Zn and In, a coarser mesh of k-points may change the gradient by up to a quarter, or by 0.04 × 10²¹ V/m² where it is small.", "Where the asymmetry is near 1, Vzz's sign and axis say little.", "The remaining notes are on the crystal's structure and ground state.", "The crystal's relaxation moved far from the starting structure."]}, "run_times": {"this_property": ["r²SCAN single point with electric field gradients (12 atoms, 864 k-points): 1.9 min on 16 vCPUs (Intel Xeon).", "r²SCAN single point with electric field gradients on a coarser k-mesh as a check (12 atoms, 384 k-points): 73 s on 16 vCPUs (Intel Xeon).", "r²SCAN single point (12 atoms, 384 k-points): 37 s on 16 vCPUs (AMD EPYC).", "Together these used 60 vCPU-minutes."]}}